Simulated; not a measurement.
{"formula": "Ca2AuGa4Al3", "space_group": "P-4m2", "property": "optical response and colour of a metal", "method": {"name": "r²SCAN", "program": "dft", "known_error": "In our tests on 21 metals, its reflectance near 633 nm missed the measured one by 4 percentage points in the median, but by 19 to 28 in copper, TiN and AuAl₂, and in an earlier test by 38 in VN."}, "notes": ["The spectrum is that of independent particles, without local fields or spin–orbit coupling. The free electrons' damping isn't calculated, but taken as 0.1 eV. The transitions between bands are smeared by 0.1 eV, and their lifetimes, which would smooth peaks and dips, are left out.", "A reflectance is a flat surface's at normal incidence, and the colour is that of its mirror reflection in daylight. They and ε are means over polarisations. The film is free-standing and has that mean ε, and the sunlight is AM1.5G. The sphere is far smaller than the wavelength, and a value for a range is a mean over photon energy. The dip is the lowest clear local minimum from 390 to 750 nm, and its place is only rough.", "The lowest plasmon is taken as the first energy at which ε₁ rises through zero with an ε₂ under 2, or under 5 if that zero is sharp. The strongest peak of energy loss can lie far higher. Over 8 eV ε₁ often grazes zero, so the plasmon can be many eV wide, and another zero could have counted. Its energy hasn't been tested against measurement."], "structure": {"cell": {"a": 4.241, "c": 11.073}, "sites": [["Ca", "2g", 0, 0.5, 0.2456], ["Au", "1a", 0, 0, 0], ["Ga", "1c", 0.5, 0.5, 0.5], ["Ga", "1d", 0, 0, 0.5], ["Ga", "2g", 0, 0.5, 0.8604], ["Al", "1b", 0.5, 0.5, 0], ["Al", "2g", 0, 0.5, 0.6356]], "relaxed_in": "r²SCAN", "starting_structure": "a calculated one from the Alexandria database"}, "values": {"unscreened_plasma_energy_of_free_electrons_eV": 4.81, "least_unscreened_plasma_energy_over_polarisations_eV": 2.21, "polarisation_of_plasmon_and_onset": "across c", "lowest_plasmon_eV": 13.56, "interband_onset_eV": null, "reflectance_percent": {"450 nm": 64, "550 nm": 56, "633 nm": 55, "650 nm": 56}, "permittivity_at_633_nm": {"ε1": 0.81, "ε2": 23}, "dip_in_reflectance": {"wavelength_nm": 620, "reflectance_percent": 55}, "interband_ε2": {"0.5 eV": 21, "0.75 eV": 25, "1 eV": 30, "1.25 eV": 31, "1.5 eV": 33, "2 eV": 23, "3 eV": 18, "5 eV": 5.5}, "colour_CIELAB": {"L*": 80, "a*": 0, "b*": -6, "C*": 6}, "sunlight_absorbed_by_an_opaque_piece_percent": 38, "daylight_through_a_10_nm_film_percent": 17, "width_of_hyperbolic_range_eV": 0.3, "absorption_of_a_small_sphere_in_water_um2_per_um3": {"400 to 700 nm": 11, "700 to 1350 nm": 4.5}, "mean_interband_ε2_from_800_to_2500_nm": 28}, "ground_state": {"method": "r²SCAN", "program": "dft", "energy_above_hull_meV_per_atom": 87, "magnetic_order": "none"}, "notes_on_the_results": {"notes": ["The free electrons' plasma energy is 4.81 eV (5.7 across c and 2.2 along c). The plasmon is given for light polarised across c, where the crystal conducts best. That polarisation's ε₁ first rises through zero at 1.37 eV, but with an ε₂ of 25 that is too damped to count as a plasmon. The lowest zero that is sharp, or has little loss, is the plasmon at 13.56 eV.", "Up to 8 eV, the mean ε₂ of the transitions between bands has local peaks of 33 at 1.5 eV and 29 at 2.4 eV. For light polarised across c, the ε₂ of the transitions between bands is already over 1 at 0.3 eV, the lowest energy that is looked at, so no onset is given. A clear window, in which it stays under 1 just above the plasmon, is looked for only where the plasmon lies under 5 eV.", "At 633 nm, depending on the polarisation, it reflects 54% across c and 59% along c, a contrast of 5 points.", "The absorption of a small sphere of it in water has no strong, clear peak between 0.5 and 5 eV, but rises to 86 μm² per μm³ by 5 eV. The sphere's plasmon needs ε₁ near −3.5 and a small ε₂.", "From 0.43 eV to 0.73 eV the crystal is hyperbolic: ε₁ is negative for one polarisation and positive for another, and in both larger in size than ε₂. The loss matters least at 0.56 eV, where ε is −85 + 36i across c and 37 + 25i along c. Its lower end is set by the positive ε₁, and just beyond it ε is 21 + 22i along c. Its upper end is set by the positive ε₁, and just beyond it ε is 39 + 39i along c."]}, "run_times": {"this_property": ["r²SCAN single point with independent-particle optics (10 atoms, 300 k-points, 75-point k-mesh for the optics, 119 bands, k·p interpolation between the k-points): 43 s on 4 vCPUs (AMD EPYC)."]}}